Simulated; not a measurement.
{"formula": "K7N12Cl", "space_group": "R-3", "property": "relaxed structure and formation energy", "method": {"name": "r²SCAN", "program": "dft", "known_error": "On compounds other than oxides and halides in our tests, it missed measured formation enthalpies by 0.06 eV per atom and volumes by 1.6% on average. Its competing phases and elements may have used any of our builds. Put on one zero, their energies agreed within 0.13 meV per atom in nine of ten, but about one magnetic run in fifty ended in another state."}, "notes": ["A learned potential took the relaxation's first steps, and DFT finished it. No distortion of lower symmetry was looked for, except any that an order of spins or orbitals brings, so the crystal may be unstable against one.", "The hull is built from a list of measured and predicted phases of these elements, in the same method. Most of those were relaxed by a learned potential and then loosely by DFT, which in a few left the potential's cell as it was.", "The states at the Fermi level are averaged over about 0.1 eV.", "A label such as K1 counts that element's sites, in the structure's order.", "The formation energy is relative to bcc K, N₂ molecules and Cl₂ molecules.", "Our list of phases has no other structure of this formula, so none was compared.", "r²SCAN can give a metal moments that are too large, or that the real one lacks, and can choose the wrong order."], "caution": "Some of these results are doubtful; see the notes after them.", "values": {"formation_energy_eV_per_atom": -0.369, "energy_above_hull_meV_per_atom": 44, "cohesive_energy_eV_per_atom": 3.6, "band_gap_eV": 0.0, "states_at_fermi_level_per_eV_per_atom": 0.4, "unenhanced_sommerfeld_coefficient_mJ_per_K2_per_mol_of_atoms": 0.95, "density_g_per_cm3": 1.89, "volume_Å3_per_atom": 20.98, "magnetic_order": "ferromagnetic", "kind_of_order_is_decided_in_this_method": false, "net_moment_μB_per_formula_unit": 6.0, "dimensions_of_bonding": 3, "is_polar": false, "nearest_neighbours_Å": {"N–N": 1.17, "K–N": 2.68, "K–Cl": 3.03}, "neighbours": {"K1": "12 N (6 at 3.08 and 6 at 3.22 Å)", "K2": "8 N at 2.68 to 3.17 Å and 1 Cl at 3.03 Å", "N1": "1 N at 1.17 Å and 5 K at 2.68 to 3.17 Å", "N2": "1 N at 1.17 Å and 5 K (1 at 2.70 and 4 at 3.04 to 3.22 Å)", "Cl": "6 K at 3.03 Å"}, "lowest_mixture_of_other_formulas": [{"formula": "KN2", "space_group": "C2/m", "share_of_atoms": 0.9, "formation_energy_eV_per_atom": -0.21, "structure_is_from": "Alexandria"}, {"formula": "KCl", "space_group": "Fm-3m", "share_of_atoms": 0.1, "formation_energy_eV_per_atom": -2.238, "structure_is_from": "the Materials Project"}], "energy_above_that_mixture_meV_per_atom": 44}, "structure": {"cell": {"a": 11.463, "c": 11.065}, "sites": [["K", "3a", 0, 0, 0], ["K", "18f", 0.0631, 0.2466, 0.6487], ["N", "18f", 0.0103, 0.2379, 0.1381], ["N", "18f", 0.0806, 0.2253, 0.207], ["Cl", "3b", 0, 0, 0.5]], "relaxed_in": "r²SCAN", "before_relaxation": {"source": "a calculated one from the Alexandria database", "space_group": "R-3", "cell": {"a": 11.682, "c": 11.209}, "sites": [["K", "3a", 0, 0, 0], ["K", "18f", 0.0608, 0.2442, 0.6513], ["N", "18f", 0.0128, 0.2399, 0.1351], ["N", "18f", 0.0823, 0.2262, 0.2034], ["Cl", "3b", 0, 0, 0.5]]}}, "notes_on_the_results": {"notes": ["The magnetic order is undecided, since the lowest states are too close to rank with confidence."]}, "run_times": {"relaxation_and_ground_state": ["The learned potential PET-MAD, first guess at the structure, which DFT may not use (20 atoms): 10 s on 4 vCPUs (Intel Xeon).", "r²SCAN single point (20 atoms, 3×3×3 k-mesh, spin-polarised): 17 s on 4 vCPUs (Intel Xeon).", "r²SCAN single point, 11 runs: from 6 s (20 atoms, 100 k-points, light settings) to 69 s (40 atoms, 64 k-points, spin-polarised, light settings) on 16 vCPUs, summing to 4.9 min.", "r²SCAN relaxation, 5 runs (20 atoms): from 17 s (100 k-points, 6 steps) to 2.0 min (120 k-points, spin-polarised, 5 steps) on 16 vCPUs (Intel Xeon), summing to 5.8 min.", "r²SCAN single point with band energies, 2 runs (20 atoms, 250 k-points, spin-polarised): 41 s (bands at 14 k-points) and 42 s (bands at 108 k-points) on 16 vCPUs (Intel Xeon).", "Together these used 3.3 vCPU-hours."]}}